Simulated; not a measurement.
{"material": "amorphous MgO on Ge", "family": "amorphous insulators on silicon, germanium and other cubic channels", "design": {"channel": "Ge", "host": "Mg", "guest": null, "share": 0.3, "nitrogen": 0}, "what": "one periodic stack of amorphous MgO and Ge(001), with two interfaces", "formula": "Mg80Ge88O96", "method": "A stack is periodic, with two abrupt interfaces on Ge(001), and has no native oxide, interlayer, hydrogen or fixed charge. The insulator has just enough extra anions to take the electrons of the faces' cut bonds. The insulator was melted and quenched between the faces by the learned potential PET-MAD, with every mass set to 25 u, under restraints that keep the channel whole, its back bonds free of anions, the anions apart and the film unpolarised. Then r²SCAN relaxed it for up to about eight steps at one k-point, with the channel's inner planes held, and lined up the two sides by the potentials at their atoms. The insulator's edges are medians over 6 cells of the glass alone, which PET-MAD quenched and r²SCAN relaxed. They are from PBE0 with 1/ε∞ of exact exchange, in one snapshot of PET-MAD's zero-point and 300 K vibrations. The channel's edges are HSE06's at r²SCAN's lattice, with the valence edge raised as spin–orbit coupling raises r²SCAN's. The code is our DFT code, but for the channel's lattice and spin–orbit shift and the glass's ε∞, which are VASP's.", "check_against_measurements": {"summary": "This method failed its check, against internal photoemission from one group on 12 channels and photoemission from seven groups on silicon. Between channels, a change in the insulator's conduction edge over the channel's valence edge was 0.68 eV off (root mean square), where 0.5 was allowed and predicting no change gives 0.70. A change of insulator was 0.69 eV off for electrons, against 0.64, and 0.87 for holes, against 0.92. Without silica, both were about twice as far off as predicting no change. Against internal photoemission, the conduction edges of insulators other than silica lay 0.5 eV too low on silicon, on average, and 0.5 eV too high on germanium. Barriers for holes were 0.7 eV too high on average, and Al₂O₃'s and HfO₂'s on silicon 0.9 to 2.3 eV too high. Nine of the alloy channels weren't compared, SiGe among them. The channel's gap, which the barrier for electrons subtracts, is unchecked, as are the density, the permittivity and the bonds.", "properties": {}}, "caveats": ["The potential feels no long-range field, and it sets where the ions near the interface end up, and so the interface's dipole. Melting eight pairs again in r²SCAN moved their mean barriers by up to 0.7 eV, and the standard errors leave that out.", "A stack has a gap if r²SCAN gives it over 0.3 eV at its one k-point. The others are averaged in, and the mean is unsound if they are the majority.", "By our own rule, a cell is partly crystallised if its cations' strongest Bragg peak is over half a perfect crystal's. Glassy ones have 0.15 to 0.4 of it, and some lie between.", "The hybrid's gaps of these glasses can miss those of real films by about 2 eV either way. Silica's is 9.9 eV against a measured 8.9 (Afanas'ev and Stesmans, 2000)."], "this_stack": {"electron_barrier_ev": 2.12, "hole_barrier_ev": 2.922, "r2scan_gap_at_one_k_point_ev": 0.885}, "mean_of_all_stacks": {"electron_barrier_ev": 2.415, "hole_barrier_ev": 2.627, "percent_with_a_gap": 100.0}, "partly_crystallised": false, "strongest_bragg_peak_of_the_cations": 0.158, "mean_atom_of_the_channel_faces": {"bonds_to_insulator_anions": 2.125, "bonds_to_insulator_cations": 0.25, "bonds_along_the_face": 0.0, "share_with_under_four_bonds": 0.0}, "largest_force_left_ev_angstrom": 0.101, "quench_ps": 13.8, "structure_from_learned_potential": {"lattice_angstrom": [[11.361, 0.0, 0.0], [0.0, 11.361, 0.0], [0.0, 0.0, 32.538]], "sites_fractional": [["Ge", 0.0265, 0.03, 0.4323], ["Ge", 0.2424, 0.2443, 0.4397], ["Ge", 0.9792, 0.4726, 0.4326], ["Ge", 0.2623, 0.791, 0.4379], ["Ge", 0.4922, 0.9822, 0.4348], ["Ge", 0.7585, 0.2783, 0.4377], ["Ge", 0.5162, 0.5515, 0.4388], ["Ge", 0.7393, 0.7434, 0.431], ["Ge", 0.1264, 0.3691, 0.3916], ["Ge", 0.3789, 0.1291, 0.3959], ["Ge", 0.129, 0.8873, 0.39], ["Ge", 0.3675, 0.6398, 0.394], ["Ge", 0.6161, 0.3906, 0.3965], ["Ge", 0.8704, 0.1346, 0.3938], ["Ge", 0.6236, 0.8758, 0.3888], ["Ge", 0.8765, 0.6234, 0.3919], ["Ge", 0.9995, 0.249, 0.3485], ["Ge", 0.2577, 0.0083, 0.3486], ["Ge", 0.0026, 0.7514, 0.3501], ["Ge", 0.2509, 0.5023, 0.3509], ["Ge", 0.502, 0.2549, 0.3518], ["Ge", 0.7526, 0.0035, 0.3497], ["Ge", 0.4973, 0.7506, 0.3478], ["Ge", 0.7487, 0.5007, 0.3494], ["Ge", 0.125, 0.125, 0.3055], ["Ge", 0.375, 0.375, 0.3055], ["Ge", 0.125, 0.625, 0.3055], ["Ge", 0.375, 0.875, 0.3055], ["Ge", 0.625, 0.125, 0.3055], ["Ge", 0.875, 0.375, 0.3055], ["Ge", 0.625, 0.625, 0.3055], ["Ge", 0.875, 0.875, 0.3055], ["Ge", 0.0, 0.0, 0.2619], ["Ge", 0.25, 0.25, 0.2619], ["Ge", 0.0, 0.5, 0.2619], ["Ge", 0.25, 0.75, 0.2619], ["Ge", 0.5, 0.0, 0.2619], ["Ge", 0.75, 0.25, 0.2619], ["Ge", 0.5, 0.5, 0.2619], ["Ge", 0.75, 0.75, 0.2619], ["Ge", 0.125, 0.375, 0.2182], ["Ge", 0.375, 0.125, 0.2182], ["Ge", 0.125, 0.875, 0.2182], ["Ge", 0.375, 0.625, 0.2182], ["Ge", 0.625, 0.375, 0.2182], ["Ge", 0.875, 0.125, 0.2182], ["Ge", 0.625, 0.875, 0.2182], ["Ge", 0.875, 0.625, 0.2182], ["Ge", 0.0, 0.25, 0.1746], ["Ge", 0.25, 0.0, 0.1746], ["Ge", 0.0, 0.75, 0.1746], ["Ge", 0.25, 0.5, 0.1746], ["Ge", 0.5, 0.25, 0.1746], ["Ge", 0.75, 0.0, 0.1746], ["Ge", 0.5, 0.75, 0.1746], ["Ge", 0.75, 0.5, 0.1746], ["Ge", 0.125, 0.125, 0.1309], ["Ge", 0.375, 0.375, 0.1309], ["Ge", 0.125, 0.625, 0.1309], ["Ge", 0.375, 0.875, 0.1309], ["Ge", 0.625, 0.125, 0.1309], ["Ge", 0.875, 0.375, 0.1309], ["Ge", 0.625, 0.625, 0.1309], ["Ge", 0.875, 0.875, 0.1309], ["Ge", 0.0051, 0.9941, 0.0878], ["Ge", 0.2459, 0.2507, 0.0845], ["Ge", 0.0078, 0.4974, 0.0859], ["Ge", 0.251, 0.7477, 0.0857], ["Ge", 0.5007, 0.0008, 0.0851], ["Ge", 0.7567, 0.2409, 0.0901], ["Ge", 0.5038, 0.4976, 0.0875], ["Ge", 0.7522, 0.7443, 0.0871], ["Ge", 0.1417, 0.3894, 0.0377], ["Ge", 0.3688, 0.1196, 0.0385], ["Ge", 0.146, 0.8945, 0.0429], ["Ge", 0.3735, 0.6097, 0.0421], ["Ge", 0.6374, 0.3668, 0.0496], ["Ge", 0.8761, 0.1188, 0.0457], ["Ge", 0.63, 0.8706, 0.0437], ["Ge", 0.8813, 0.6225, 0.0427], ["Ge", 0.9981, 0.2539, 0.0059], ["Ge", 0.3257, 0.983, 0.9777], ["Ge", 0.9987, 0.7732, 0.0064], ["Ge", 0.3009, 0.481, 0.98], ["Ge", 0.4996, 0.2663, 0.005], ["Ge", 0.7716, 0.9774, 0.9995], ["Ge", 0.4948, 0.7516, 0.0021], ["Ge", 0.7801, 0.4633, 0.0043], ["Mg", 0.4602, 0.6734, 0.9045], ["O", 0.2009, 0.7607, 0.488], ["O", 0.59, 0.3498, 0.7198], ["Mg", 0.0394, 0.1076, 0.671], ["O", 0.0614, 0.8473, 0.7757], ["O", 0.0636, 0.7091, 0.9617], ["O", 0.5528, 0.3207, 0.5462], ["O", 0.7988, 0.0316, 0.6211], ["O", 0.2729, 0.1581, 0.8874], ["O", 0.8663, 0.728, 0.8129], ["O", 0.4598, 0.5316, 0.7805], ["O", 0.2913, 0.3195, 0.4841], ["Mg", 0.1721, 0.9928, 0.7918], ["Mg", 0.1325, 0.8306, 0.6463], ["O", 0.7073, 0.9997, 0.9501], ["O", 0.3827, 0.79, 0.7873], ["O", 0.4682, 0.6928, 0.6287], ["O", 0.2083, 0.9318, 0.9428], ["Mg", 0.5463, 0.5778, 0.8302], ["O", 0.7222, 0.8006, 0.6416], ["Mg", 0.1925, 0.0843, 0.598], ["Mg", 0.0025, 0.8372, 0.7175], ["O", 0.3807, 0.5958, 0.857], ["O", 0.8751, 0.1063, 0.5326], ["O", 0.4339, 0.4987, 0.5767], ["Mg", 0.0773, 0.5899, 0.6367], ["Mg", 0.7394, 0.7406, 0.8533], ["O", 0.6643, 0.8899, 0.8692], ["O", 0.0644, 0.1655, 0.9668], ["Mg", 0.9245, 0.1456, 0.7774], ["Mg", 0.581, 0.399, 0.9365], ["Mg", 0.3702, 0.2249, 0.7614], ["O", 0.5563, 0.0444, 0.561], ["O", 0.803, 0.0984, 0.8792], ["Mg", 0.5657, 0.7792, 0.6693], ["Mg", 0.9169, 0.3161, 0.7156], ["Mg", 0.3675, 0.8204, 0.6098], ["O", 0.9042, 0.5586, 0.6438], ["Mg", 0.0881, 0.6374, 0.5137], ["Mg", 0.5605, 0.4008, 0.7743], ["O", 0.226, 0.5465, 0.5329], ["Mg", 0.2194, 0.7703, 0.7574], ["Mg", 0.2424, 0.3083, 0.6367], ["O", 0.6311, 0.6153, 0.8832], ["Mg", 0.4143, 0.9461, 0.7575], ["Mg", 0.2945, 0.7455, 0.8402], ["Mg", 0.8261, 0.442, 0.7866], ["O", 0.6999, 0.6133, 0.5633], ["O", 0.4345, 0.779, 0.5484], ["O", 0.0934, 0.6933, 0.8698], ["O", 0.3875, 0.8756, 0.4554], ["O", 0.9116, 0.4998, 0.8947], ["Mg", 0.0747, 0.8593, 0.8683], ["Mg", 0.4628, 0.3225, 0.5999], ["Mg", 0.7979, 0.7268, 0.5303], ["Mg", 0.9486, 0.5726, 0.7027], ["O", 0.8049, 0.5444, 0.7364], ["Mg", 0.7613, 0.6957, 0.7623], ["O", 0.5426, 0.8783, 0.7209], ["O", 0.5559, 0.1966, 0.6373], ["Mg", 0.5251, 0.8442, 0.8273], ["O", 0.8067, 0.0213, 0.7914], ["O", 0.3912, 0.3922, 0.6527], ["O", 0.5074, 0.9366, 0.6348], ["O", 0.7173, 0.2386, 0.4871], ["O", 0.2512, 0.9297, 0.733], ["Mg", 0.1432, 0.2768, 0.7225], ["O", 0.9894, 0.9704, 0.8989], ["O", 0.0012, 0.9371, 0.6688], ["O", 0.4229, 0.8338, 0.88], ["O", 0.3263, 0.1999, 0.5969], ["Mg", 0.674, 0.4925, 0.699], ["Mg", 0.8179, 0.9312, 0.9053], ["O", 0.1304, 0.1367, 0.4573], ["O", 0.6404, 0.638, 0.4534], ["O", 0.2392, 0.3394, 0.7666], ["Mg", 0.708, 0.2271, 0.7256], ["O", 0.7148, 0.3335, 0.9008], ["O", 0.8776, 0.3706, 0.4566], ["O", 0.6981, 0.5158, 0.9619], ["Mg", 0.2298, 0.7484, 0.952], ["O", 0.1881, 0.6174, 0.7861], ["Mg", 0.7239, 0.1646, 0.6452], ["O", 0.4445, 0.4069, 0.9834], ["Mg", 0.2077, 0.2227, 0.8306], ["O", 0.7031, 0.0687, 0.7017], ["O", 0.4969, 0.2672, 0.8014], ["Mg", 0.4632, 0.1141, 0.8237], ["O", 0.2328, 0.3909, 0.9418], ["Mg", 0.0425, 0.4276, 0.8597], ["O", 0.0146, 0.2753, 0.8891], ["Mg", 0.6929, 0.0388, 0.8376], ["Mg", 0.7036, 0.6701, 0.9353], ["Mg", 0.047, 0.1211, 0.5149], ["O", 0.7991, 0.2961, 0.6747], ["O", 0.4258, 0.1253, 0.7133], ["O", 0.0417, 0.2914, 0.5293], ["O", 0.0954, 0.0048, 0.5568], ["O", 0.4664, 0.3682, 0.8928], ["O", 0.2008, 0.698, 0.6139], ["Mg", 0.4871, 0.5398, 0.6523], ["Mg", 0.3182, 0.4587, 0.8914], ["O", 0.6755, 0.4457, 0.8207], ["Mg", 0.3112, 0.4982, 0.8074], ["O", 0.4447, 0.5484, 0.4865], ["Mg", 0.4197, 0.4136, 0.5217], ["Mg", 0.1539, 0.4039, 0.5084], ["O", 0.4243, 0.0238, 0.9372], ["O", 0.5553, 0.992, 0.7969], ["Mg", 0.6732, 0.4401, 0.5681], ["Mg", 0.0732, 0.8701, 0.5217], ["Mg", 0.5861, 0.309, 0.8532], ["Mg", 0.2843, 0.0379, 0.6875], ["Mg", 0.4321, 0.1977, 0.9111], ["Mg", 0.8833, 0.3442, 0.919], ["O", 0.1408, 0.4363, 0.6133], ["O", 0.04, 0.1739, 0.6151], ["O", 0.7118, 0.8713, 0.5441], ["Mg", 0.5514, 0.9141, 0.9161], ["O", 0.9722, 0.7392, 0.5361], ["Mg", 0.0202, 0.3274, 0.5875], ["Mg", 0.685, 0.1591, 0.9167], ["Mg", 0.4572, 0.0824, 0.6055], ["O", 0.2157, 0.9047, 0.8435], ["O", 0.831, 0.7518, 0.9084], ["O", 0.0434, 0.4278, 0.7159], ["O", 0.8341, 0.3597, 0.5768], ["O", 0.3106, 0.102, 0.7977], ["Mg", 0.9682, 0.1198, 0.8678], ["O", 0.9885, 0.9691, 0.4799], ["Mg", 0.5937, 0.1647, 0.5214], ["Mg", 0.2996, 0.9799, 0.8887], ["Mg", 0.7496, 0.4863, 0.8742], ["O", 0.5582, 0.753, 0.9511], ["Mg", 0.4783, 0.2735, 0.683], ["Mg", 0.8612, 0.2776, 0.5232], ["O", 0.3596, 0.8292, 0.9883], ["Mg", 0.8148, 0.9619, 0.5055], ["O", 0.8226, 0.2836, 0.7651], ["O", 0.2018, 0.1862, 0.6776], ["O", 0.5648, 0.0242, 0.4796], ["Mg", 0.157, 0.2478, 0.9214], ["Mg", 0.8175, 0.4132, 0.6329], ["O", 0.2563, 0.9523, 0.6332], ["Mg", 0.8979, 0.88, 0.788], ["O", 0.3286, 0.6024, 0.9424], ["Mg", 0.4974, 0.6869, 0.7546], ["Mg", 0.2692, 0.5476, 0.5913], ["Mg", 0.5435, 0.0234, 0.6849], ["O", 0.0046, 0.1722, 0.7248], ["Mg", 0.9735, 0.654, 0.9111], ["Mg", 0.5441, 0.9049, 0.5266], ["O", 0.5632, 0.6244, 0.7028], ["Mg", 0.8184, 0.9231, 0.6696], ["O", 0.8266, 0.8391, 0.7322], ["O", 0.91, 0.8996, 0.9832], ["Mg", 0.5296, 0.6521, 0.5741], ["O", 0.8821, 0.3505, 0.9805], ["Mg", 0.6682, 0.9329, 0.5987], ["Mg", 0.684, 0.9562, 0.7503], ["Mg", 0.9352, 0.0597, 0.5866], ["O", 0.801, 0.8092, 0.4732], ["O", 0.9816, 0.4855, 0.807], ["O", 0.2114, 0.399, 0.8479], ["O", 0.6609, 0.4908, 0.6357], ["O", 0.0672, 0.6991, 0.6903], ["Mg", 0.1139, 0.4671, 0.7687], ["O", 0.5593, 0.1361, 0.8728], ["O", 0.6234, 0.7175, 0.8005], ["Mg", 0.3406, 0.6708, 0.5146], ["O", 0.5641, 0.2276, 0.9572], ["Mg", 0.0465, 0.9952, 0.9538], ["Mg", 0.0288, 0.6574, 0.8142], ["O", 0.0588, 0.1207, 0.8155], ["O", 0.0582, 0.5154, 0.4754], ["Mg", 0.7599, 0.6443, 0.6215]]}, "structure_after_r2scan": {"lattice_angstrom": [[11.361, 0.0, 0.0], [0.0, 11.361, 0.0], [0.0, 0.0, 32.538]], "sites_fractional": [["Ge", 0.0213, 0.0284, 0.4317], ["Ge", 0.236, 0.2414, 0.4388], ["Ge", 0.9758, 0.4729, 0.4318], ["Ge", 0.2595, 0.7899, 0.4376], ["Ge", 0.4896, 0.9803, 0.4345], ["Ge", 0.7557, 0.2774, 0.4368], ["Ge", 0.5128, 0.5482, 0.4374], ["Ge", 0.7345, 0.7413, 0.4307], ["Ge", 0.1226, 0.3693, 0.3913], ["Ge", 0.3766, 0.1286, 0.3961], ["Ge", 0.1257, 0.8867, 0.3902], ["Ge", 0.3649, 0.6383, 0.3939], ["Ge", 0.6138, 0.3883, 0.396], ["Ge", 0.8665, 0.1332, 0.3939], ["Ge", 0.6208, 0.8746, 0.3886], ["Ge", 0.8737, 0.6242, 0.392], ["Ge", 0.9975, 0.247, 0.3481], ["Ge", 0.2561, 0.0063, 0.3485], ["Ge", 0.001, 0.75, 0.3495], ["Ge", 0.2492, 0.5008, 0.3502], ["Ge", 0.5005, 0.2534, 0.3509], ["Ge", 0.7508, 0.0015, 0.3489], ["Ge", 0.4953, 0.749, 0.3474], ["Ge", 0.7475, 0.4996, 0.3491], ["Ge", 0.125, 0.125, 0.3055], ["Ge", 0.375, 0.375, 0.3055], ["Ge", 0.125, 0.625, 0.3055], ["Ge", 0.375, 0.875, 0.3055], ["Ge", 0.625, 0.125, 0.3055], ["Ge", 0.875, 0.375, 0.3055], ["Ge", 0.625, 0.625, 0.3055], ["Ge", 0.875, 0.875, 0.3055], ["Ge", 0.0, 0.0, 0.2619], ["Ge", 0.25, 0.25, 0.2619], ["Ge", 0.0, 0.5, 0.2619], ["Ge", 0.25, 0.75, 0.2619], ["Ge", 0.5, 0.0, 0.2619], ["Ge", 0.75, 0.25, 0.2619], ["Ge", 0.5, 0.5, 0.2619], ["Ge", 0.75, 0.75, 0.2619], ["Ge", 0.125, 0.375, 0.2182], ["Ge", 0.375, 0.125, 0.2182], ["Ge", 0.125, 0.875, 0.2182], ["Ge", 0.375, 0.625, 0.2182], ["Ge", 0.625, 0.375, 0.2182], ["Ge", 0.875, 0.125, 0.2182], ["Ge", 0.625, 0.875, 0.2182], ["Ge", 0.875, 0.625, 0.2182], ["Ge", 0.0, 0.25, 0.1746], ["Ge", 0.25, 0.0, 0.1746], ["Ge", 0.0, 0.75, 0.1746], ["Ge", 0.25, 0.5, 0.1746], ["Ge", 0.5, 0.25, 0.1746], ["Ge", 0.75, 0.0, 0.1746], ["Ge", 0.5, 0.75, 0.1746], ["Ge", 0.75, 0.5, 0.1746], ["Ge", 0.125, 0.125, 0.1309], ["Ge", 0.375, 0.375, 0.1309], ["Ge", 0.125, 0.625, 0.1309], ["Ge", 0.375, 0.875, 0.1309], ["Ge", 0.625, 0.125, 0.1309], ["Ge", 0.875, 0.375, 0.1309], ["Ge", 0.625, 0.625, 0.1309], ["Ge", 0.875, 0.875, 0.1309], ["Ge", 0.0031, 0.9957, 0.0878], ["Ge", 0.2449, 0.2513, 0.0848], ["Ge", 0.0074, 0.4986, 0.0861], ["Ge", 0.2511, 0.7485, 0.0859], ["Ge", 0.5006, 0.0021, 0.0858], ["Ge", 0.7553, 0.2426, 0.0905], ["Ge", 0.5025, 0.499, 0.088], ["Ge", 0.7515, 0.7452, 0.0876], ["Ge", 0.1395, 0.3895, 0.038], ["Ge", 0.372, 0.125, 0.0392], ["Ge", 0.1439, 0.8941, 0.0432], ["Ge", 0.3751, 0.6131, 0.0418], ["Ge", 0.638, 0.3713, 0.0501], ["Ge", 0.8742, 0.1214, 0.0456], ["Ge", 0.6306, 0.8738, 0.0444], ["Ge", 0.8807, 0.6252, 0.0429], ["Ge", 0.9956, 0.2566, 0.0066], ["Ge", 0.3201, 0.9871, 0.9802], ["Ge", 0.9974, 0.7757, 0.0065], ["Ge", 0.2999, 0.4852, 0.9812], ["Ge", 0.5016, 0.272, 0.0057], ["Ge", 0.7706, 0.9799, 0.0002], ["Ge", 0.4938, 0.7578, 0.0033], ["Ge", 0.7788, 0.4674, 0.0047], ["Mg", 0.4583, 0.678, 0.906], ["O", 0.198, 0.7569, 0.4874], ["O", 0.5796, 0.349, 0.7205], ["Mg", 0.0308, 0.103, 0.671], ["O", 0.0553, 0.8452, 0.7787], ["O", 0.0619, 0.7136, 0.9615], ["O", 0.5486, 0.3153, 0.546], ["O", 0.7924, 0.0269, 0.6228], ["O", 0.2704, 0.1647, 0.888], ["O", 0.859, 0.7249, 0.8134], ["O", 0.4516, 0.5376, 0.7819], ["O", 0.2849, 0.3141, 0.4837], ["Mg", 0.167, 0.9962, 0.7929], ["Mg", 0.1252, 0.8239, 0.6462], ["O", 0.707, 0.0043, 0.951], ["O", 0.3755, 0.794, 0.7901], ["O", 0.4614, 0.6874, 0.6296], ["O", 0.2044, 0.9376, 0.9449], ["Mg", 0.541, 0.5821, 0.8309], ["O", 0.716, 0.7948, 0.642], ["Mg", 0.1854, 0.0789, 0.5982], ["Mg", 0.0002, 0.8342, 0.7186], ["O", 0.3759, 0.6032, 0.8588], ["O", 0.8669, 0.1021, 0.5326], ["O", 0.4278, 0.494, 0.5753], ["Mg", 0.0716, 0.5832, 0.6371], ["Mg", 0.7334, 0.7442, 0.8538], ["O", 0.6587, 0.8935, 0.8704], ["O", 0.0598, 0.1699, 0.9667], ["Mg", 0.917, 0.1422, 0.778], ["Mg", 0.5796, 0.4036, 0.9368], ["Mg", 0.3657, 0.2237, 0.7615], ["O", 0.5501, 0.0396, 0.561], ["O", 0.7989, 0.1021, 0.8792], ["Mg", 0.5597, 0.7748, 0.67], ["Mg", 0.9081, 0.311, 0.7164], ["Mg", 0.3608, 0.8151, 0.6106], ["O", 0.8977, 0.552, 0.6444], ["Mg", 0.0838, 0.6338, 0.5139], ["Mg", 0.55, 0.406, 0.7744], ["O", 0.2206, 0.5413, 0.5325], ["Mg", 0.216, 0.7707, 0.7599], ["Mg", 0.2367, 0.3034, 0.6372], ["O", 0.627, 0.6186, 0.8843], ["Mg", 0.4053, 0.9515, 0.7594], ["Mg", 0.2908, 0.7562, 0.8441], ["Mg", 0.8207, 0.4399, 0.7871], ["O", 0.6943, 0.609, 0.5634], ["O", 0.43, 0.7726, 0.5482], ["O", 0.0905, 0.6992, 0.8689], ["O", 0.3835, 0.8755, 0.4547], ["O", 0.9086, 0.5059, 0.8955], ["Mg", 0.0656, 0.8649, 0.8651], ["Mg", 0.4576, 0.3189, 0.5999], ["Mg", 0.7924, 0.7235, 0.5308], ["Mg", 0.9429, 0.5677, 0.7033], ["O", 0.7991, 0.5411, 0.737], ["Mg", 0.7539, 0.6925, 0.7626], ["O", 0.5331, 0.8731, 0.7229], ["O", 0.5498, 0.1938, 0.6371], ["Mg", 0.519, 0.8483, 0.8286], ["O", 0.8008, 0.0176, 0.7922], ["O", 0.3846, 0.3886, 0.6528], ["O", 0.5016, 0.932, 0.6356], ["O", 0.7134, 0.2366, 0.4861], ["O", 0.242, 0.9289, 0.7345], ["Mg", 0.1337, 0.2687, 0.7233], ["O", 0.9856, 0.9736, 0.8989], ["O", 0.9962, 0.9319, 0.6692], ["O", 0.4179, 0.8393, 0.8827], ["O", 0.3198, 0.1947, 0.5972], ["Mg", 0.6689, 0.4891, 0.6995], ["Mg", 0.8134, 0.9355, 0.9051], ["O", 0.1236, 0.1353, 0.4565], ["O", 0.635, 0.6357, 0.4524], ["O", 0.2271, 0.3279, 0.7687], ["Mg", 0.6967, 0.2258, 0.7278], ["O", 0.7127, 0.3386, 0.9009], ["O", 0.8725, 0.3721, 0.4548], ["O", 0.6969, 0.5195, 0.9624], ["Mg", 0.2285, 0.7535, 0.9527], ["O", 0.1792, 0.6154, 0.7845], ["Mg", 0.716, 0.1587, 0.6475], ["O", 0.4433, 0.4104, 0.9841], ["Mg", 0.2041, 0.23, 0.8284], ["O", 0.6918, 0.0674, 0.7036], ["O", 0.4918, 0.2694, 0.8018], ["Mg", 0.4583, 0.1171, 0.825], ["O", 0.2324, 0.3943, 0.9432], ["Mg", 0.0382, 0.4317, 0.8603], ["O", 0.0106, 0.2801, 0.8899], ["Mg", 0.6881, 0.0411, 0.8381], ["Mg", 0.7021, 0.6743, 0.9359], ["Mg", 0.0396, 0.1177, 0.5148], ["O", 0.7894, 0.2927, 0.6761], ["O", 0.4179, 0.1212, 0.7137], ["O", 0.0345, 0.2874, 0.529], ["O", 0.0889, 0.0012, 0.5564], ["O", 0.4643, 0.3731, 0.8937], ["O", 0.1946, 0.6919, 0.6139], ["Mg", 0.4803, 0.5361, 0.6546], ["Mg", 0.3158, 0.4631, 0.8923], ["O", 0.6692, 0.4497, 0.8208], ["Mg", 0.3037, 0.5126, 0.8097], ["O", 0.4398, 0.5407, 0.4848], ["Mg", 0.4153, 0.4072, 0.521], ["Mg", 0.1473, 0.3992, 0.508], ["O", 0.419, 0.0308, 0.9401], ["O", 0.5502, 0.9952, 0.798], ["Mg", 0.6673, 0.4359, 0.5677], ["Mg", 0.0676, 0.8677, 0.5208], ["Mg", 0.582, 0.3132, 0.8533], ["Mg", 0.2757, 0.0331, 0.6879], ["Mg", 0.4287, 0.203, 0.9123], ["Mg", 0.8802, 0.3504, 0.9197], ["O", 0.135, 0.4308, 0.6131], ["O", 0.0317, 0.1692, 0.6149], ["O", 0.7072, 0.8678, 0.5448], ["Mg", 0.5465, 0.9207, 0.9175], ["O", 0.9671, 0.7368, 0.5351], ["Mg", 0.0137, 0.3231, 0.5875], ["Mg", 0.6827, 0.1646, 0.9167], ["Mg", 0.4525, 0.0786, 0.6057], ["O", 0.2116, 0.9128, 0.8456], ["O", 0.8276, 0.7571, 0.9089], ["O", 0.0361, 0.4215, 0.7167], ["O", 0.8276, 0.356, 0.577], ["O", 0.3087, 0.1001, 0.7978], ["Mg", 0.9642, 0.1251, 0.8682], ["O", 0.9828, 0.9673, 0.4792], ["Mg", 0.5917, 0.16, 0.5217], ["Mg", 0.2931, 0.9877, 0.8909], ["Mg", 0.7471, 0.4912, 0.8738], ["O", 0.5572, 0.7571, 0.9525], ["Mg", 0.4721, 0.2695, 0.6828], ["Mg", 0.8547, 0.2736, 0.5236], ["O", 0.3587, 0.8339, 0.9889], ["Mg", 0.8064, 0.9589, 0.5052], ["O", 0.8148, 0.2805, 0.7665], ["O", 0.1936, 0.1814, 0.6778], ["O", 0.5641, 0.0184, 0.4794], ["Mg", 0.1541, 0.254, 0.9215], ["Mg", 0.8092, 0.4071, 0.6335], ["O", 0.2484, 0.9464, 0.6338], ["Mg", 0.8897, 0.8762, 0.7881], ["O", 0.3268, 0.6071, 0.944], ["Mg", 0.4919, 0.6943, 0.7552], ["Mg", 0.2634, 0.5418, 0.5909], ["Mg", 0.5348, 0.017, 0.6862], ["O", 0.9942, 0.1659, 0.7249], ["Mg", 0.9709, 0.6609, 0.9106], ["Mg", 0.5392, 0.8995, 0.527], ["O", 0.5594, 0.6219, 0.7045], ["Mg", 0.8149, 0.9141, 0.67], ["O", 0.8217, 0.8358, 0.7325], ["O", 0.9089, 0.903, 0.9844], ["Mg", 0.5234, 0.6462, 0.5752], ["O", 0.8801, 0.3551, 0.9814], ["Mg", 0.6623, 0.9284, 0.5995], ["Mg", 0.6764, 0.9541, 0.7513], ["Mg", 0.9261, 0.0558, 0.5868], ["O", 0.7934, 0.8065, 0.4735], ["O", 0.9757, 0.4846, 0.8076], ["O", 0.2074, 0.4065, 0.8489], ["O", 0.6532, 0.4869, 0.6361], ["O", 0.0595, 0.695, 0.6902], ["Mg", 0.1082, 0.4623, 0.7692], ["O", 0.5547, 0.1394, 0.8741], ["O", 0.6175, 0.7217, 0.8016], ["Mg", 0.3373, 0.6631, 0.5141], ["O", 0.5644, 0.2326, 0.9579], ["Mg", 0.0423, 0.9992, 0.9537], ["Mg", 0.0235, 0.6581, 0.8134], ["O", 0.0537, 0.1237, 0.8158], ["O", 0.0529, 0.5126, 0.4753], ["Mg", 0.7538, 0.6387, 0.6218]]}, "definitions": "The barrier for holes is the channel's valence edge less the insulator's, and that for electrons is the insulator's conduction edge less the channel's. By our own rule, the glass's valence edge passes over one filled level for every 20 anions, which in oxides usually puts it 0.2 to 0.7 eV under the highest, and with nitrogen can put it further. Its conduction edge passes over up to as many empty levels that are spread over fewer than ten atoms.", "run_times": ["r²SCAN and HSE06 on the channel's crystal in our DFT code (8 atoms): 44 s on 16 vCPUs (Intel Xeon).", "melt, quench and vibrations of the glass with PET-MAD, 6 runs (132 atoms): 2,167 to 2,276 s each on 4 vCPUs (AMD EPYC).", "r²SCAN relaxation of the glass in our DFT code, 6 runs (132 atoms): 111 to 925 s each on 16 vCPUs (AMD EPYC, Intel Xeon).", "levels of the glass in our DFT code, once with HSE06 and twice with dielectric-dependent PBE0, 6 runs (132 atoms): 323 to 548 s each on 16 vCPUs (AMD EPYC).", "melt and quench of the insulator on the channel with PET-MAD, 10 runs (264 atoms): 1,335 to 1,858 s each on 16 vCPUs (AMD EPYC).", "r²SCAN relaxation of the stack in our DFT code, 10 runs (264 atoms): 199 to 702 s each on 16 vCPUs (AMD EPYC, Intel Xeon)."]}